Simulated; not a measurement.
{"formula": "Ca3O2(SO4)", "space_group": "Cmc2_1", "property": "orbital make-up of the electronic states", "method": {"name": "r²SCAN, with Löwdin's projections of the states", "program": "our DFT code", "known_error": "In our tests on 61 crystals, our DFT code and VASP agreed within 0.05 eV on a centre and 1 point on a share nine times in ten, but another choice of orbitals often changes a share by 10 to 60% of itself, and typically moves a centre by 0.1 eV, or by 0.3 for an early metal's d and 0.7 for a metal's p."}, "notes": ["Our DFT code projects the states on free atoms' orbitals, made orthogonal by Löwdin's method, and our own script averages over energy, so counts and shares are approximate.", "A shell's centre is the mean energy of the middle 80% of its filled states, over all its element's atoms, and its marks are the means around their 10% and 90% points. Its count includes its share of the bonds, so a formally empty shell has one too.", "What a shell has below the lowest energy that is counted, as in the 2s bands of N, O and F, is left out, so its count can be short.", "Energies are from the valence-band top, and states are counted down to −12 eV. A shell may have gaps between its marks, so its centre is a mean and needn't be a level. Weight in a distant band can pull a mark far out, and the centre too.", "The shares of the highest filled and the lowest empty state are means over any states that are degenerate with them. Those within 0.3 eV can differ, since a flatter band nearby can outweigh that state.", "The empty d shell of Ca is projected on for the shares, and not for the counts.", "The d shell of Ca is wide enough to take in part of the neighbours' states, so its weight in the filled states can be too high.", "The remaining notes are on the crystal's structure and ground state.", "The gap in r²SCAN is typically 20 to 30% too narrow, by our tests."], "caution": "Some of these results are doubtful; see the notes after them.", "values": {"filled_shells": {"S 3p": {"electrons_per_atom": 1.2, "centre_eV": -8.53, "lower_mark_eV": -8.8, "upper_mark_eV": -6.9}, "O 2p": {"electrons_per_atom": 5.1, "centre_eV": -3.66, "lower_mark_eV": -8.1, "upper_mark_eV": -0.8}}, "shares_within_0.3_eV_of_the_valence_band_top_percent": {"O 2p": 92, "Ca 3d": 5, "the rest": 3}, "shares_within_0.3_eV_of_the_conduction_band_bottom_percent": {"Ca 3d": 6, "O 2p": 4, "the rest": 90}, "shares_of_the_highest_filled_state_percent": {"O 2p": 94, "Ca 3d": 4, "the rest": 2}, "shares_of_the_lowest_empty_state_percent": {"Ca 3d": 5, "O 2p": 2, "the rest": 93}}, "structure": {"cell": {"a": 9.112, "b": 11.026, "c": 5.802}, "sites": [["Ca", "4a", 0, 0.0801, 0], ["Ca", "8b", 0.2162, 0.3997, 0.0123], ["S", "4a", 0, 0.3278, 0.5385], ["O", "4a", 0, 0.2912, 0.7887], ["O", "4a", 0, 0.4622, 0.5261], ["O", "8b", 0.1327, 0.28, 0.4233], ["O", "8b", 0.1637, 0.0045, 0.255]], "relaxed_in": "r²SCAN", "starting_structure": "a calculated one from the Alexandria database"}, "ground_state": {"method": "r²SCAN", "program": "our DFT code", "energy_above_hull_meV_per_atom": 124, "magnetic_order": "none"}, "notes_on_the_results": {"notes": ["The rest of the states lies in shells that aren't named, such as most elements' outer s, or in no orbital, as between the atoms. At the conduction-band bottom it is so large that the named shells are a poor description. Most metals' empty p shells aren't projected on, so their neighbours' counts and shares take in part of that weight."]}, "run_times": {"this_property": ["Our DFT code, r²SCAN single point with density of states, 2 runs (20 atoms, 80 k-points, 640-point k-mesh for the density of states): 35 to 47 s each on 16 vCPUs (AMD EPYC).", "Of these, the runs added for the analysis of the shells (methods run: r²SCAN) used 9.3 vCPU-minutes.", "Of these, the runs added for the analysis of the band edges (methods run: r²SCAN) used 13 vCPU-minutes.", "A calculation may also rest on runs that weren't added for it."]}}